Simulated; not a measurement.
{"material": "AlN with Sc on 16.7% of the cation sites, with the dopants filling adjacent basal planes in turn, stress-free", "series": ["AlN with 8 Sc on cation sites, in a cell of 48 formula units, stress-free: the dopants' arrangement changes", "AlN with 8 X on cation sites, in a cell of 48 formula units, with the dopants filling adjacent basal planes in turn, stress-free: the element X changes", "AlN with n Sc on cation sites, in a cell of 48 formula units, with the dopants filling adjacent basal planes in turn, stress-free: the number n changes"], "method": "Plane-wave PAW DFT in our DFT code, with static nuclei, in a neutral periodic cell of 48 formula units, Al40Sc8N48. Structures were searched with the learned potential PET-MAD, which also proposed the steps, and relaxed on r²SCAN+rVV10's forces at the k-point (¼, ¼, ¼). Values in r²SCAN, PBEsol and LDA are each relaxed again in that functional, on its own lattice, and HSE06's are single points on the r²SCAN+rVV10 structures. Energies, gaps and charges are taken on four k-points that include Γ, after a search for lower electronic states, which also tries spin in the main method, and in the others if the gap is narrow. A gap is between the last filled and the first empty level there, a defect's included. The smooth cutoff is centred at 570 eV, or 510 eV in HSE06. The cell's size and c/a are free, and it keeps its hexagonal or cubic shape. Coordinations are Hoppe's effective ones, with their weighted bond lengths. The layered structure is the wurtzite's own cell, relaxed with each column's mean buckling held at zero, so it needn't be a minimum. Rock salt and zinc blende have a quasi-random arrangement of their own. Two cells' levels are lined up by the mean electrostatic potential at their N atoms. There is no vibrational, surface or interface energy.", "known_errors": ["The checks against measurements give mean differences, for r²SCAN+rVV10 unless another method is named. Our marks were set beforehand. A value's is in brackets, and changes between compositions or stresses have to be within 50% of their size, with 80% going the right way.", "The lattice constant a, against AlScN and GaScN films: 0.8% off on 13 values (mark 1%); the changes are 31% off; 9 of 9 go the right way. This met our marks.", "The ratio c/a, against AlScN, AlBN, GaScN and ZnMgO films: 0.9% off on 20 values (mark 1.5%); the changes are 33% off; 12 of 12 go the right way. This met our marks.", "The HSE06 gap, against AlScN, AlBN, AlYN and ZnMgO films: 12% off on 13 values (mark 10%); the changes are 39% off; 7 of 8 go the right way. This missed our marks.", "The dopant's share past which rock salt is lower than wurtzite, against where it first appears in films: 33% off on 4 values (mark 25%). This missed our marks. It's 49% against 35 to 40% in AlScN, 37% against 58% in ZnMgO, and 19% against 30% in AlCrN.", "Other dopants weren't checked, nor the effects of vacancies or strain.", "VASP's r²SCAN+rVV10 differs by 1% on 7 energies (of 339 meV per formula unit on average).", "In undoped crystals, on 33 energies (of 350 meV per formula unit on average), the differences from the RPA are 3% for r²SCAN+rVV10, 5% for r²SCAN, 9% for PBEsol, 6% for LDA and 4% for HSE06.", "A doped cell's stress-free phases are searched twice, the second time harder. So a lower form may remain.", "Another quasi-random arrangement of the dopants changed 36 energies between phases by 5% on average, and 27 meV per formula unit at most."], "energy_over_the_wurtzite_phase_meV_per_formula_unit": {"layered hexagonal (held flat)": {"r²SCAN+rVV10": 144.5, "r²SCAN": 155.3, "PBEsol": 109.1, "LDA": 101.8, "HSE06": 141.1, "methods_agree_on_the_sign": "yes"}, "rock salt": {"r²SCAN+rVV10": 173.5, "r²SCAN": 217.6, "PBEsol": 92.1, "LDA": 72.8, "HSE06": 171.0, "methods_agree_on_the_sign": "yes"}, "zinc blende": {"r²SCAN+rVV10": 43.2, "r²SCAN": 43.4, "PBEsol": 44.5, "LDA": 45.8, "HSE06": 47.0, "methods_agree_on_the_sign": "yes"}}, "lowest_of_these": {"r²SCAN+rVV10": "wurtzite", "r²SCAN": "wurtzite", "PBEsol": "wurtzite", "LDA": "wurtzite", "HSE06": "wurtzite"}, "changes": {"from": "AlN with Sc on 16.7% of the cation sites, stress-free", "the wurtzite phase's own energy, in meV per formula unit": {"r²SCAN+rVV10": 32.9, "r²SCAN": 32.4, "PBEsol": 26.2, "LDA": 26.8, "HSE06": 33.3, "methods_agree_on_the_sign": "yes"}, "the layered hexagonal (held flat) phase's energy over the wurtzite phase's, in meV per formula unit": {"r²SCAN+rVV10": 1.8, "r²SCAN": 2.0, "PBEsol": 3.8, "LDA": 3.8, "HSE06": 0.5, "methods_agree_on_the_sign": "too close to tell"}, "the rock salt phase's energy over the wurtzite phase's, in meV per formula unit": {"r²SCAN+rVV10": -32.9, "r²SCAN": -32.5, "PBEsol": -26.3, "LDA": -26.8, "HSE06": -33.3, "methods_agree_on_the_sign": "yes"}, "the zinc blende phase's energy over the wurtzite phase's, in meV per formula unit": {"r²SCAN+rVV10": -32.9, "r²SCAN": -32.4, "PBEsol": -26.2, "LDA": -26.8, "HSE06": -33.3, "methods_agree_on_the_sign": "yes"}, "the wurtzite phase's gap, in eV": {"r²SCAN+rVV10": -0.3, "r²SCAN": -0.3, "PBEsol": -0.21, "LDA": -0.23, "HSE06": -0.28, "methods_agree_on_the_sign": "yes"}, "the wurtzite phase's last filled and first empty levels, in eV": {"HSE06": [-0.04, -0.33]}}, "phases": {"wurtzite": {"search": "PET-MAD relaxed 51 starts, of which 51 kept this phase, and r²SCAN+rVV10 refined 2.", "r²SCAN+rVV10": {"a_A": 3.168, "c_A": 5.057, "c_over_a": 1.596, "mean_u": 0.3828, "least_and_most_buckling_of_a_column_A": [0.51, 0.65], "volume_per_cation_site_A3": 21.97, "by_element": {"Al": {"coordination": 4.0, "bond_A": 1.905, "bader_charge_e": 2.5}, "Sc": {"coordination": 3.9, "bond_A": 2.028, "bader_charge_e": 1.85}, "N": {"coordination": 3.9, "bond_A": 1.919, "bader_charge_e": -2.39}}}, "r²SCAN": {"a_A": 3.172, "c_A": 5.065}, "PBEsol": {"a_A": 3.175, "c_A": 5.056}, "LDA": {"a_A": 3.149, "c_A": 5.015}, "gap_eV": {"r²SCAN+rVV10": 3.96, "r²SCAN": 3.98, "PBEsol": 3.53, "LDA": 3.5, "HSE06": 4.88}}, "layered hexagonal (held flat)": {"r²SCAN+rVV10": {"a_A": 3.376, "c_A": 4.181, "c_over_a": 1.239, "mean_u": 0.5, "least_and_most_buckling_of_a_column_A": [0.0, 0.0], "volume_per_cation_site_A3": 20.64, "by_element": {"Al": {"coordination": 4.7, "bond_A": 1.972, "bader_charge_e": 2.52}, "Sc": {"coordination": 4.7, "bond_A": 2.052, "bader_charge_e": 1.87}, "N": {"coordination": 4.7, "bond_A": 1.983, "bader_charge_e": -2.41}}}, "r²SCAN": {"a_A": 3.38, "c_A": 4.187}, "PBEsol": {"a_A": 3.384, "c_A": 4.18}, "LDA": {"a_A": 3.358, "c_A": 4.139}, "gap_eV": {"r²SCAN+rVV10": 3.12, "r²SCAN": 3.15, "PBEsol": 2.69, "LDA": 2.67, "HSE06": 3.99}, "last_filled_and_first_empty_levels'_shifts_from_the_wurtzite_phase_eV": {"HSE06": [1.21, 0.32]}}, "rock salt": {"search": "PET-MAD relaxed 51 starts, of which 51 kept this phase, and r²SCAN+rVV10 refined 2.", "r²SCAN+rVV10": {"a_A": 4.127, "volume_per_cation_site_A3": 17.57, "by_element": {"Al": {"coordination": 5.9, "bond_A": 2.043, "bader_charge_e": 2.54}, "Sc": {"coordination": 5.9, "bond_A": 2.139, "bader_charge_e": 1.89}, "N": {"coordination": 5.9, "bond_A": 2.056, "bader_charge_e": -2.43}}}, "r²SCAN": {"a_A": 4.132}, "PBEsol": {"a_A": 4.131}, "LDA": {"a_A": 4.097}, "gap_eV": {"r²SCAN+rVV10": 2.6, "r²SCAN": 2.62, "PBEsol": 2.1, "LDA": 2.05, "HSE06": 3.45}, "last_filled_and_first_empty_levels'_shifts_from_the_wurtzite_phase_eV": {"HSE06": [1.11, -0.31]}}, "zinc blende": {"search": "PET-MAD relaxed 51 starts, of which 51 kept this phase, and r²SCAN+rVV10 refined 2.", "r²SCAN+rVV10": {"a_A": 4.448, "volume_per_cation_site_A3": 22.0, "by_element": {"Al": {"coordination": 4.0, "bond_A": 1.901, "bader_charge_e": 2.49}, "Sc": {"coordination": 4.0, "bond_A": 2.06, "bader_charge_e": 1.87}, "N": {"coordination": 3.9, "bond_A": 1.918, "bader_charge_e": -2.38}}}, "r²SCAN": {"a_A": 4.454}, "PBEsol": {"a_A": 4.455}, "LDA": {"a_A": 4.419}, "gap_eV": {"r²SCAN+rVV10": 3.6, "r²SCAN": 3.63, "PBEsol": 3.05, "LDA": 3.06, "HSE06": 4.35}, "last_filled_and_first_empty_levels'_shifts_from_the_wurtzite_phase_eV": {"HSE06": [-0.19, -0.71]}}}, "r²SCAN+rVV10_structure_of_the_wurtzite_phase": {"cell_A": [[9.502, 0.0, 0.0], [0.0, 10.973, 0.0], [0.0, 0.0, 10.113]], "fractional_positions": {"Al": "0.9992 0.0061 0.9987; 0.1625 0.2475 0.9990; 0.9996 0.1669 0.2493; 0.1667 0.4154 0.2582; 0.9997 0.0025 0.5003; 0.1647 0.2486 0.5000; 0.9995 0.1673 0.7496; 0.1651 0.4128 0.7431; 0.0002 0.6658 0.2626; 0.1656 0.9178 0.2584; 0.9988 0.4978 0.5002; 0.1661 0.7514 0.5010; 0.0000 0.6655 0.7396; 0.1636 0.9197 0.7433; 0.3329 0.1676 0.2577; 0.5008 0.4174 0.2577; 0.3326 0.0009 0.5011; 0.5002 0.2505 0.5009; 0.3306 0.1685 0.7436; 0.5021 0.4181 0.7436; 0.3330 0.6667 0.2623; 0.5000 0.9166 0.2621; 0.3328 0.4988 0.5010; 0.5011 0.7490 0.5016; 0.3323 0.6669 0.7402; 0.5010 0.9170 0.7404; 0.8346 0.2496 0.9989; 0.6674 0.1674 0.2584; 0.8320 0.4156 0.2540; 0.6680 0.0007 0.5004; 0.8350 0.2499 0.5000; 0.6698 0.1678 0.7428; 0.8308 0.4143 0.7467; 0.6689 0.4965 0.9983; 0.6673 0.6655 0.2579; 0.8348 0.9168 0.2583; 0.6677 0.4990 0.5005; 0.8330 0.7503 0.5012; 0.6680 0.6634 0.7438; 0.8362 0.9187 0.7433", "Sc": "0.9967 0.4934 0.9984; 0.1631 0.7544 0.9983; 0.3305 0.0036 0.9972; 0.5029 0.2529 0.9961; 0.3313 0.4975 0.9968; 0.5024 0.7467 0.9973; 0.6727 0.0028 0.9991; 0.8359 0.7497 0.9969", "N": "0.9999 0.9999 0.1912; 0.1671 0.2501 0.1914; 0.9995 0.1670 0.4378; 0.1663 0.4148 0.4458; 0.9996 0.0037 0.6864; 0.1638 0.2479 0.6862; 0.9981 0.1689 0.9413; 0.1640 0.4023 0.9286; 0.0002 0.4998 0.2070; 0.1663 0.7501 0.2085; 0.9998 0.6658 0.4499; 0.1652 0.9184 0.4458; 0.9982 0.4974 0.6893; 0.1659 0.7523 0.6886; 0.0013 0.6619 0.9240; 0.1536 0.9269 0.9290; 0.3337 0.0001 0.2068; 0.5003 0.2504 0.2054; 0.3326 0.1677 0.4457; 0.5009 0.4172 0.4456; 0.3328 0.0009 0.6899; 0.5002 0.2502 0.6905; 0.3224 0.1752 0.9296; 0.5104 0.4241 0.9292; 0.3331 0.5004 0.2066; 0.4999 0.7499 0.2074; 0.3330 0.6665 0.4497; 0.5001 0.9166 0.4497; 0.3321 0.4984 0.6898; 0.5017 0.7487 0.6897; 0.3301 0.6676 0.9250; 0.5025 0.9179 0.9257; 0.6669 0.9999 0.2083; 0.8323 0.2498 0.1909; 0.6678 0.1678 0.4461; 0.8321 0.4153 0.4418; 0.6684 0.0009 0.6887; 0.8359 0.2499 0.6870; 0.6794 0.1724 0.9282; 0.8215 0.4078 0.9346; 0.6666 0.4998 0.1917; 0.8344 0.7496 0.2066; 0.6674 0.6652 0.4456; 0.8351 0.9172 0.4458; 0.6682 0.4986 0.6860; 0.8326 0.7510 0.6898; 0.6708 0.6531 0.9299; 0.8468 0.9230 0.9292"}}, "run_times": ["one phase's search with PET-MAD, and its r²SCAN+rVV10 relaxations in our DFT code, 4 runs (96 atoms): 97 to 176 s each on 8 vCPUs (AMD EPYC).", "one phase's search with PET-MAD, and its r²SCAN+rVV10 relaxations in our DFT code, 2 runs (96 atoms): 116 to 124 s each on 4 vCPUs (AMD EPYC).", "one route's r²SCAN+rVV10 relaxations and elastic bands in our DFT code, with starts and steps from PET-MAD (96 atoms): 1,066 s on 8 vCPUs (Intel Xeon).", "r²SCAN+rVV10 single points in our DFT code, with a search for lower electronic states and Bader charges (96 atoms): 434 s on 8 vCPUs (AMD EPYC).", "the phases, bands and saddle relaxed again in r²SCAN, in our DFT code, with steps from PET-MAD (96 atoms): 946 s on 8 vCPUs (Intel Xeon).", "r²SCAN single points in our DFT code, with a search for lower electronic states (96 atoms): 339 s on 8 vCPUs (Intel Xeon).", "the phases, bands and saddle relaxed again in PBEsol, in our DFT code, with steps from PET-MAD (96 atoms): 252 s on 8 vCPUs (AMD EPYC).", "PBEsol single points in our DFT code, with a search for lower electronic states (96 atoms): 98 s on 8 vCPUs (Intel Xeon).", "the phases, bands and saddle relaxed again in LDA, in our DFT code, with steps from PET-MAD (96 atoms): 591 s on 8 vCPUs (Intel Xeon).", "LDA single points in our DFT code, with a search for lower electronic states (96 atoms): 139 s on 8 vCPUs (Intel Xeon).", "HSE06 single points in our DFT code, with a search for lower electronic states (96 atoms): 1,940 s on 16 vCPUs (Intel Xeon)."]}